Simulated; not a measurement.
{"material": "amorphous SiO₂/largely crystalline HfO₂ with an oxide layer of 50% Dy and 50% P", "family": "dipole layers between amorphous silica and largely crystalline hafnia", "design": {"dopant": "Dy", "codopant": "P", "share": 50}, "added_cations_1e14_per_cm2": {"Dy": 3.63, "P": 3.63}, "method": "Learned potentials made this structure. NEP89 quenched the two films, and PET-MAD relaxed them, and then, with every mass set to 25 u, melted the middle of the stack at 5000 K, held it at 3200 K for 4.5 ps, cooled it to 1400 K in 9 ps and then to 100 K, and relaxed it. r²SCAN in our DFT code at 500 eV (PAW, Γ point, dipole correction) then relaxed it for up to 12 steps, towards 0.12 eV/Å. Atoms tagged 0 stayed where the potentials put them, and those tagged 2 moved as one body. The undoped stacks' and crystalline oxides' values were calculated beforehand in our DFT code, with the same PAW files. A threshold shift is the vacuum step of a blank, which is the same stack with a layer of HfO₂, less this stack's. The learned potential is poor for open 4f shells, so it melted Y in place of Dy, and only the DFT relaxation tells the two apart. There Dy is trivalent, with its 4f electrons held in the core, so their levels are left out of the gap. In trials with P alone, no chain of bonds joined the silica to the hafnia in 3 of 16 cells. The shift of such a cell is that of two separate faces with the oxide between them, and not of a bonded gate stack.", "check_against_measurements": "This method missed its check: for six elements, differences between mean shifts were 0.32 V off, where 0.25 was allowed and predicting no change gives 0.44. That supports a large change's direction, and not its size. The other quantities are unchecked. Measured with Dy alone, in other stacks: about −0.25 V from a 1 nm cap, of which an unknown share reached the interface (Van Elshocht et al., Journal of Vacuum Science and Technology B 27, 209, 2009). No measured shift was compared for P.", "limits": "There is no silicon channel, gate metal or fixed charge, and the layer was put at the interface by hand. The potentials have no explicit long-range electrostatics. PET-MAD's energies favour large dipoles more than r²SCAN's do, so it probably exaggerates differences between layers. The slab's free faces can set its gap. The melt's height is fixed by an assumed volume for each oxide, which the added thickness mostly repeats.", "note": "This is one small glass. Its step scatters from glass to glass by 0.6 to 1.2 V, depending on the layer, so only the mean of many is a prediction. A state's shares are as our DFT code divides it among the atoms, and another division would give other shares.", "caution": "Some of these results are doubtful; see the notes after them.", "zero_of_the_shifts": "The blank only adds HfO₂ to HfO₂, which should shift nothing, yet its vacuum step lies 0.26 ± 0.05 V from that of the stack with no layer, for an unknown cause. So the zero of these shifts is unsure by about that much, and those from the blank were mostly more negative than the measured ones. This layer's mean shift is negative from the blank and positive from the stack with no layer, so the calculation doesn't show which way it moves a threshold.", "threshold_shift_of_all_cells_V": {"mean": -0.204, "standard_error": 0.08, "cells": 128, "mean_from_the_stack_with_no_layer": 0.061}, "r2SCAN": {"vacuum_step_hafnia_less_silica_eV": -1.871, "slab_gap_eV": 4.372, "highest_filled_state_shares": {"O": 0.94, "Si": 0.0, "Hf": 0.05, "Dy": 0.0, "P": 0.0}, "lowest_empty_state_shares": {"O": 0.39, "Si": 0.0, "Hf": 0.6, "Dy": 0.0, "P": 0.0}, "threshold_shift_V": 0.769, "largest_force_left_eV_per_angstrom": 0.354, "dopants": {"Dy": {"effective_coordination_number": 5.51, "oxygen_bond_angstrom": 2.27, "share_of_its_oxygens_on_Si": 0.17, "share_of_its_oxygens_on_Hf": 0.39}, "P": {"effective_coordination_number": 3.94, "oxygen_bond_angstrom": 1.535, "share_of_its_oxygens_on_Si": 0.19, "share_of_its_oxygens_on_Hf": 0.31}}, "Si_O_Si_bridges": 44, "oxygens_on_one_Si": 8, "O_O_bonds": 0}, "structure_from_the_learned_potentials": {"cell_angstrom": [10.5, 10.5, 30.0], "elements": "O Si O Si O O Si Si O Si O Si O O O O Si O O O O Si Si O O O Si O O O O O Si O O O O Si O O O O Si O O Si Si Si O O O Si O O Si O O O O O O Si Si O O O O O Si Si Si Si O O O O O Hf O Hf O Hf O O O O Hf O O O Hf O O O Hf Hf O O O O O Hf O O O Hf O O O O O Hf Hf Hf Hf Hf Hf O O Hf O O O O Hf Hf O Hf O O Hf O Hf O O O O Hf Hf Hf O O O O Dy O O P O O Dy O O P O O Dy O O O Dy O P O O O P O", "tags": "110001111000001110101000011001101010100010010100000011001001111111111100121211121111221212211211111221221222122112122122212212122222111122121211111111111111111111111111", "positions_angstrom": [[1.329, 10.239, 10.369], [6.938, 2.087, 11.28], [5.775, 4.204, 5.646], [0.482, 7.724, 6.29], [7.397, 4.171, 7.656], [2.936, 3.88, 10.125], [5.3, 10.455, 10.804], [4.193, 8.031, 11.968], [6.88, 5.333, 10.716], [7.151, 4.893, 6.209], [1.87, 5.605, 8.525], [2.647, 4.184, 8.535], [4.549, 8.046, 6.548], [10.038, 4.964, 7.521], [7.098, 2.589, 9.753], [0.662, 8.833, 13.999], [6.254, 6.634, 9.996], [0.224, 9.252, 5.745], [7.518, 7.689, 9.871], [6.677, 8.81, 7.66], [5.459, 1.446, 11.394], [1.114, 0.074, 6.198], [10.056, 5.0, 5.89], [2.691, 8.866, 8.451], [0.391, 0.531, 7.566], [1.136, 4.854, 11.842], [2.077, 3.576, 11.484], [0.072, 7.45, 7.865], [1.223, 1.496, 5.417], [10.121, 5.907, 9.984], [10.349, 0.717, 12.444], [8.544, 4.627, 5.385], [2.677, 9.47, 9.94], [0.797, 4.043, 5.409], [8.274, 0.525, 14.343], [3.434, 2.932, 5.701], [6.594, 10.106, 9.86], [5.918, 7.465, 7.179], [4.088, 4.281, 7.8], [10.306, 6.548, 5.407], [3.802, 7.508, 13.431], [8.363, 1.619, 7.751], [0.286, 5.98, 8.546], [9.015, 5.12, 12.228], [2.669, 10.062, 6.251], [7.399, 4.899, 12.205], [9.507, 0.617, 8.373], [7.537, 9.067, 9.006], [5.611, 6.534, 8.471], [2.092, 7.518, 6.238], [8.942, 9.605, 8.478], [4.738, 3.371, 6.604], [7.898, 0.882, 11.783], [9.77, 1.174, 9.859], [7.131, 2.637, 8.141], [1.788, 3.089, 7.663], [0.095, 7.265, 12.14], [5.706, 2.26, 7.374], [6.842, 6.506, 6.242], [3.286, 4.537, 15.057], [3.94, 10.482, 9.936], [0.435, 0.952, 10.949], [2.678, 3.17, 14.506], [5.093, 7.041, 11.044], [2.83, 3.182, 12.863], [2.866, 8.331, 11.071], [5.087, 9.41, 12.031], [1.222, 2.321, 11.011], [8.859, 0.228, 12.883], [10.33, 5.751, 11.571], [1.808, 2.898, 6.025], [3.081, 8.616, 6.885], [9.067, 2.538, 20.139], [2.116, 9.039, 24.611], [2.072, 2.771, 20.19], [5.616, 9.037, 24.606], [6.073, 4.979, 16.321], [0.222, 6.755, 20.482], [9.533, 4.308, 15.491], [3.867, 2.64, 24.173], [2.109, 5.755, 20.802], [5.489, 9.362, 19.503], [5.71, 10.083, 16.09], [5.715, 2.608, 19.953], [3.869, 4.109, 22.782], [7.368, 4.108, 22.791], [3.878, 1.68, 20.437], [2.125, 6.596, 24.555], [3.546, 8.325, 19.512], [0.366, 4.112, 22.794], [7.365, 2.635, 24.177], [8.696, 9.938, 17.247], [7.293, 10.433, 19.307], [9.115, 6.595, 24.562], [4.066, 6.521, 20.417], [0.309, 1.626, 20.48], [4.06, 0.354, 18.9], [5.874, 7.726, 20.49], [0.838, 6.19, 18.549], [2.12, 3.788, 24.602], [7.37, 1.383, 22.591], [5.695, 4.013, 17.991], [3.874, 6.637, 22.596], [0.358, 1.386, 22.596], [9.199, 5.457, 20.994], [5.619, 5.226, 23.079], [0.364, 9.358, 22.797], [7.369, 6.636, 22.6], [7.153, 5.025, 18.868], [3.865, 9.357, 22.79], [9.114, 3.786, 24.61], [7.374, 1.557, 20.501], [4.256, 1.18, 16.795], [3.867, 7.888, 24.183], [2.103, 9.694, 18.901], [0.366, 7.891, 24.19], [9.116, 5.227, 23.086], [2.228, 0.264, 20.831], [5.617, 1.343, 24.543], [7.366, 7.888, 24.187], [3.865, 1.382, 22.591], [9.228, 0.124, 20.956], [7.368, 9.355, 22.792], [5.618, 6.593, 24.556], [7.888, 0.852, 16.241], [0.364, 2.639, 24.181], [5.476, 0.25, 21.039], [5.617, 10.471, 23.073], [0.368, 6.638, 22.605], [9.114, 9.038, 24.615], [2.114, 10.474, 23.079], [5.614, 3.785, 24.603], [7.394, 6.237, 20.378], [4.184, 5.332, 18.777], [6.044, 8.357, 17.822], [0.659, 8.608, 19.993], [2.114, 1.347, 24.547], [9.114, 10.475, 23.08], [9.272, 9.551, 19.132], [2.119, 5.228, 23.08], [3.835, 2.822, 17.914], [9.112, 1.344, 24.554], [6.28, 2.025, 17.004], [5.6, 5.33, 21.051], [8.091, 5.939, 15.562], [8.986, 9.086, 12.702], [4.31, 7.893, 16.078], [10.448, 3.216, 15.992], [6.655, 7.748, 15.454], [0.899, 8.498, 17.456], [2.275, 8.553, 15.45], [1.417, 6.569, 16.116], [3.495, 1.904, 15.141], [0.474, 6.994, 17.234], [6.74, 5.565, 13.521], [2.777, 10.201, 16.904], [2.238, 4.282, 18.569], [9.49, 6.866, 17.039], [9.286, 7.157, 14.248], [0.699, 3.542, 17.278], [4.846, 5.955, 14.708], [8.775, 7.697, 19.804], [5.702, 8.527, 16.338], [9.55, 1.989, 16.28], [0.395, 0.445, 18.879], [7.131, 3.304, 12.301], [10.016, 8.086, 13.343], [1.05, 2.912, 14.895]]}, "structure_after_r2SCAN": {"cell_angstrom": [10.5, 10.5, 30.0], "elements": "O Si O Si O O Si Si O Si O Si O O O O Si O O O O Si Si O O O Si O O O O O Si O O O O Si O O O O Si O O Si Si Si O O O Si O O Si O O O O O O Si Si O O O O O Si Si Si Si O O O O O Hf O Hf O Hf O O O O Hf O O O Hf O O O Hf Hf O O O O O Hf O O O Hf O O O O O Hf Hf Hf Hf Hf Hf O O Hf O O O O Hf Hf O Hf O O Hf O Hf O O O O Hf Hf Hf O O O O Dy O O P O O Dy O O P O O Dy O O O Dy O P O O O P O", "tags": "110001111000001110101000011001101010100010010100000011001001111111111100121211121111221212211211111221221222122112122122212212122222111122121211111111111111111111111111", "positions_angstrom": [[1.345, 10.193, 10.362], [7.002, 2.039, 11.257], [5.775, 4.204, 5.646], [0.482, 7.724, 6.29], [7.397, 4.171, 7.656], [3.01, 3.926, 10.105], [5.327, 10.464, 10.784], [4.294, 7.988, 11.884], [6.999, 5.262, 10.575], [7.151, 4.893, 6.209], [1.87, 5.605, 8.525], [2.647, 4.184, 8.535], [4.549, 8.046, 6.548], [10.038, 4.964, 7.521], [7.074, 2.557, 9.737], [0.892, 8.913, 13.743], [6.315, 6.583, 9.959], [0.224, 9.252, 5.745], [7.527, 7.695, 9.869], [6.677, 8.81, 7.66], [5.52, 1.418, 11.457], [1.114, 0.074, 6.198], [10.056, 5.0, 5.89], [2.691, 8.866, 8.451], [0.391, 0.531, 7.566], [1.17, 4.797, 11.814], [2.234, 3.619, 11.497], [0.072, 7.45, 7.865], [1.223, 1.496, 5.417], [10.104, 5.84, 9.964], [10.434, 0.791, 12.388], [8.544, 4.627, 5.385], [2.708, 9.47, 9.929], [0.797, 4.043, 5.409], [8.437, 0.529, 14.208], [3.434, 2.932, 5.701], [6.587, 10.129, 9.809], [5.918, 7.465, 7.179], [4.088, 4.281, 7.8], [10.306, 6.548, 5.407], [3.915, 7.512, 13.372], [8.363, 1.619, 7.751], [0.286, 5.98, 8.546], [9.086, 5.134, 12.237], [2.669, 10.062, 6.251], [7.483, 4.857, 12.085], [9.507, 0.617, 8.373], [7.537, 9.067, 9.006], [5.611, 6.534, 8.471], [2.092, 7.518, 6.238], [8.942, 9.605, 8.478], [4.738, 3.371, 6.604], [7.974, 0.808, 11.658], [9.907, 1.269, 9.81], [7.131, 2.637, 8.141], [1.788, 3.089, 7.663], [0.243, 7.252, 11.996], [5.706, 2.26, 7.374], [6.842, 6.506, 6.242], [3.535, 4.43, 15.392], [3.945, 10.514, 9.955], [0.56, 0.992, 10.914], [3.015, 3.199, 14.468], [5.154, 6.926, 11.032], [3.141, 3.522, 12.853], [2.956, 8.31, 11.029], [5.174, 9.362, 11.971], [1.538, 2.227, 11.135], [8.976, 0.208, 12.753], [10.393, 5.723, 11.535], [1.808, 2.898, 6.025], [3.081, 8.616, 6.885], [9.872, 2.609, 19.596], [2.991, 9.067, 23.995], [2.834, 2.834, 19.648], [6.491, 9.064, 23.991], [6.508, 4.879, 15.914], [1.083, 6.749, 19.908], [9.92, 4.258, 15.366], [4.742, 2.667, 23.558], [2.964, 5.773, 20.224], [6.332, 9.37, 18.93], [6.251, 10.002, 15.841], [6.561, 2.655, 19.469], [4.744, 4.137, 22.167], [8.243, 4.135, 22.176], [4.65, 1.769, 19.787], [3.0, 6.624, 23.94], [4.422, 8.341, 18.983], [1.241, 4.14, 22.179], [8.241, 2.662, 23.562], [9.511, 9.646, 16.646], [8.096, 10.59, 18.46], [9.991, 6.623, 23.947], [4.914, 6.536, 19.832], [1.105, 1.7, 19.867], [4.882, 0.314, 18.376], [6.747, 7.762, 19.94], [1.691, 6.225, 17.963], [2.995, 3.815, 23.987], [8.245, 1.41, 21.976], [6.43, 3.973, 17.635], [4.75, 6.665, 21.981], [1.234, 1.414, 21.981], [10.04, 5.467, 20.38], [6.494, 5.254, 22.464], [1.239, 9.385, 22.182], [8.244, 6.663, 21.985], [7.993, 5.173, 18.11], [4.74, 9.385, 22.175], [9.989, 3.814, 23.995], [8.229, 1.543, 19.891], [4.913, 1.173, 16.371], [4.743, 7.916, 23.568], [2.939, 9.694, 18.43], [1.241, 7.918, 23.575], [9.991, 5.255, 22.471], [3.089, 0.312, 20.248], [6.492, 1.371, 23.927], [8.241, 7.915, 23.572], [4.74, 1.41, 21.976], [9.997, 0.149, 20.315], [8.243, 9.382, 22.177], [6.493, 6.621, 23.941], [8.408, 0.673, 16.148], [1.24, 2.667, 23.565], [6.438, 0.24, 20.426], [6.492, 10.499, 22.458], [1.243, 6.666, 21.99], [9.989, 9.066, 23.999], [2.99, 10.502, 22.464], [6.489, 3.813, 23.988], [8.264, 6.276, 19.746], [4.946, 5.321, 18.241], [6.839, 8.156, 17.332], [1.552, 8.605, 19.517], [2.99, 1.375, 23.932], [9.99, 10.502, 22.465], [10.198, 9.507, 18.474], [2.994, 5.256, 22.465], [4.542, 2.715, 17.676], [9.987, 1.372, 23.938], [6.848, 2.029, 16.645], [6.492, 5.343, 20.413], [8.481, 5.925, 15.524], [9.153, 9.077, 12.553], [4.727, 7.909, 15.93], [10.824, 3.16, 15.868], [6.921, 7.646, 14.908], [1.46, 8.542, 17.023], [2.73, 8.725, 14.944], [1.942, 6.725, 15.5], [3.956, 1.92, 14.821], [1.114, 7.027, 16.733], [6.728, 5.567, 13.285], [3.396, 10.254, 16.462], [2.987, 4.302, 17.901], [10.142, 6.795, 16.725], [9.552, 7.2, 14.143], [1.109, 3.476, 17.136], [5.08, 5.918, 14.615], [9.647, 7.736, 19.273], [6.184, 8.43, 15.967], [9.966, 1.914, 16.157], [1.229, 0.456, 18.321], [7.292, 3.256, 12.244], [10.226, 8.121, 13.192], [1.412, 2.825, 14.763]]}, "notes_on_the_results": {"known_limit": "Where our DFT code holds a lanthanide's 4f shell in the core, it uses pslibrary's PAW files with an added f projector. That projector was set by agreement with VASP, so a repeat in VASP isn't wholly independent. "}, "run_times": ["melt and quench of 2 cells with the learned potential PET-MAD, 64 runs (168 atoms): 2,572 to 6,268 s each on 4 vCPUs (AMD EPYC, Intel Xeon).", "r²SCAN relaxation in our DFT code, 128 runs (168 atoms): 143 to 1,090 s each on 16 vCPUs (AMD EPYC, Intel Xeon).", "HSE06 single point in our DFT code, 4 runs (168 atoms): 658 to 1,428 s each on 16 vCPUs (AMD EPYC, Intel Xeon)."]}